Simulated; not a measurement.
{"formula": "Sc2Se", "space_group": "P-3m1", "property": "band gap", "method": {"name": "HSE06, without phonons or spin–orbit coupling", "program": "dft", "known_error": "In our tests HSE06 left no gap in two magnets that are measured to have one of about 1 eV or more."}, "notes": ["The calculation keeps the crystal's symmetry, so it could miss a gap that needs orbitals or charges to order, or atoms to pair.", "The remaining notes are on the crystal's structure and ground state.", "r²SCAN can give a metal moments that are too large, or that the real one lacks, and can choose the wrong order."], "caution": "The crystal's structure or ground state is in some doubt; see the notes after the results.", "values": {"band_gap_eV": 0.0, "sizes_of_the_largest_moments_within_atomic_spheres_μB": {"Sc": 0.33}}, "structure": {"cell": {"a": 3.615, "c": 6.012}, "sites": [["Sc", "2d", "1/3", "2/3", 0.2882], ["Se", "1a", 0, 0, 0]], "relaxed_in": "r²SCAN", "starting_structure": "a calculated one from the Alexandria database"}, "ground_state": {"method": "r²SCAN", "program": "dft", "energy_above_hull_meV_per_atom": 60, "band_gap_eV": 0.0, "magnetic_order": "antiferromagnetic"}, "notes_on_the_results": {"notes": ["The remaining notes are on the crystal's structure and ground state.", "Another structure of this formula, one built by analogy with a form of Sc₂Te, in space group Pnma, lies 34 meV per atom below the crystal."]}, "run_times": {"this_property": ["HSE06 single point with band energies (6 atoms, 144 k-points, bands at 4 k-points, spin-polarised): 67 s on 16 vCPUs (Intel Xeon)."]}}